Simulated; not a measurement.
{"formula": "BiAuSeS", "space_group": "R3m", "property": "band gap under pressure", "method": {"name": "r²SCAN+rVV10, from cells of slightly less and more volume with the shape and atoms relaxed, at 0 K", "program": "dft", "known_error": "In our tests of r²SCAN on nine mostly stiff crystals without moments, the gap's dE/d ln V was on average 1.0 eV from the measured one and its dE/dP 7 meV per GPa, though a soft crystal's error per GPa can be many times that."}, "notes": ["The remaining notes are on the crystal's structure and ground state.", "Without spin–orbit coupling, the gap in r²SCAN+rVV10 of a compound of Pb, Bi or Po can be far wider than the real one, as it is in PbTe and Bi₂Te₃.", "With spin–orbit coupling a gap in r²SCAN+rVV10 is usually too narrow, so it needn't be nearer the real one than the gap without."], "caution": "Some of these results are doubtful; see the notes after them.", "structure": {"cell": {"a": 4.242, "c": 22.924}, "sites": [["Bi", "3a", 0, 0, 0], ["Au", "3a", 0, 0, 0.4933], ["Se", "3a", 0, 0, 0.5974], ["S", "3a", 0, 0, 0.3946]], "relaxed_in": "r²SCAN+rVV10", "starting_structure": "a calculated one from the Alexandria database"}, "values": {"gap_slope_with_pressure_meV_per_GPa": 109, "gap_slope_with_log_volume_eV": -4.29, "least_direct_gap_slope_with_log_volume_eV": -3.56, "hydrostatic_bulk_modulus_GPa": 39.5}, "ground_state": {"method": "r²SCAN+rVV10", "program": "dft", "energy_above_hull_meV_per_atom": 126, "band_gap_eV": 0.95, "band_gap_with_spin_orbit_eV": 0.37, "magnetic_order": "none"}, "notes_on_the_results": {"notes": ["With 2% less and more volume (steps of 0.02 in ln V), and the shape and atoms relaxed, the pressure changes by +0.81 and −0.77 GPa, which is a bulk modulus of 39.5 GPa. Each 1% of volume changes a by 0.57% and c by −0.14%.", "The r²SCAN+rVV10 gap changes by +89 meV when squeezed and by −82 meV when stretched, so dE/d ln V is −4.29 eV and dE/dP is 108.8 meV per GPa.", "The least direct gap changes by +72 meV when squeezed and by −70 meV when stretched, so its dE/d ln V is −3.56 eV and its dE/dP is 90.2 meV per GPa.", "Its elastic constants didn't settle whether the structure is mechanically stable, and these results are for it with its symmetry kept.", "Spin–orbit coupling more than halves the gap in r²SCAN+rVV10, so these values, which leave it out, may be far off."]}, "run_times": {"this_property": ["r²SCAN+rVV10 relaxation in a fixed cell, 5 runs (4 atoms, 392 k-points): from 16 s (3 steps) to 27 s (5 steps) on 4 vCPUs (AMD EPYC), summing to 1.7 min.", "r²SCAN+rVV10 single point with band energies, 3 runs (4 atoms, bands at 41 k-points): from 11 s (100 k-points) to 14 s (196 k-points) on 4 vCPUs (AMD EPYC), summing to 38 s.", "Together these used 9.5 vCPU-minutes."]}}